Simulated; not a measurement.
{"formula": "Hg2Ge2AsP3", "space_group": "C2", "property": "band gap under pressure", "method": {"name": "r²SCAN, from cells of slightly less and more volume with the shape and atoms relaxed, at 0 K", "program": "dft", "known_error": "In our tests of r²SCAN on nine mostly stiff crystals without moments, the gap's dE/d ln V was on average 1.0 eV from the measured one and its dE/dP 7 meV per GPa, though a soft crystal's error per GPa can be many times that."}, "notes": ["The remaining notes are on the crystal's structure and ground state.", "The ground state's two gaps alone don't show whether spin–orbit coupling has inverted the bands."], "caution": "Some of these results are doubtful; see the notes after them.", "structure": {"cell": {"a": 12.421, "b": 5.773, "c": 5.803, "beta": 117.37}, "sites": [["Hg", "4c", 0.1303, 0, 0.8684], ["Ge", "4c", 0.1263, 0.4854, 0.38], ["As", "2a", 0, 0.7164, 0], ["P", "2b", 0, 0.2701, 0.5], ["P", "4c", 0.2494, 0.2365, 0.282]], "relaxed_in": "r²SCAN", "starting_structure": "a calculated one from the Open Quantum Materials Database"}, "values": {"gap_slope_with_pressure_meV_per_GPa": null, "gap_slope_with_log_volume_eV": null, "least_direct_gap_slope_with_log_volume_eV": null, "hydrostatic_bulk_modulus_GPa": 70.6}, "ground_state": {"method": "r²SCAN", "program": "dft", "energy_above_hull_meV_per_atom": 22, "band_gap_eV": 0.09, "band_gap_with_spin_orbit_eV": 0.08, "magnetic_order": "none"}, "notes_on_the_results": {"notes": ["With 1% less and more volume (steps of 0.01 in ln V), and the shape and atoms relaxed, the pressure changes by +0.72 and −0.69 GPa, which is a bulk modulus of 70.6 GPa. Each 1% of volume changes a by 0.35%, b by 0.32% and c by 0.32%, and the angles too.", "The r²SCAN gap falls under 0.05 eV, which counts as none, when stretched, so no slope is given. From the squeezed cell to the stretched one, the conduction bands begin 0.153, 0.090 and 0.027 eV above the top of the valence bands.", "Spin–orbit coupling may invert the bands, and these values, which leave it out, could then be far off.", "The remaining notes are on the crystal's structure and ground state.", "In r²SCAN, a gap as narrow as this crystal's is often half the real one, or less."]}, "run_times": {"this_property": ["r²SCAN relaxation in a fixed cell, 7 runs (8 atoms, 560 k-points): from 14 s (1 step) to 52 s (5 steps) on 16 vCPUs (AMD EPYC), summing to 4.2 min.", "r²SCAN single point with band energies, 3 runs (8 atoms): from 16 s (128 k-points, bands at 172 k-points) to 27 s (245 k-points, bands at 320 k-points) on 16 vCPUs (AMD EPYC), summing to 68 s.", "Together these used 85 vCPU-minutes."]}}